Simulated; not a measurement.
{"formula": "Cd3(AsO4)2", "space_group": "P2_1/c", "property": "point defect", "of": {"defect": "interstitial Cd"}, "method": {"name": "r²SCAN supercell at one k-point, searched from several starting structures in PBEsol, relaxed in VASP, given its energies by single points in our DFT code, corrected for its size, and set against HSE06's band edges", "program": "VASP 6.6.1 for the supercells' structures, with our DFT code for their energies, our DFT code for the band edges and the permittivity, and pydefect 0.10.1 for the correction", "known_error": "This sort of defect wasn't checked systematically, but donors' levels deeper than 0.1 eV were 0.4 eV from measured ones on average, and anion vacancies' 0.6 eV; formation energies were 0.5 eV off for Schottky and Frenkel pairs, nearly all in halides, and a like calculation of neutral oxygen vacancies was 0.8 eV off. All those tests but the oxygen vacancies' had VASP's energies for the supercells, and not our DFT code's. The cells weren't relaxed again in our DFT code, which would usually change the energies only slightly."}, "notes": ["Charges from +2 to 0 were calculated, in a supercell of 104 atoms whose images lie 10.6 Å apart. There, at one mean-value k-point, away from Γ, VASP relaxed six defect structures with PBEsol, and then, with r²SCAN, the best at each charge that the defect held. A relaxation stops, often at its first step in the second functional, once it is predicted to gain under 4 meV more in the first or 8 meV in the second, and that gain is counted. One that runs out of steps may have up to 50 meV left. The size correction (after Kumagai and Oba) uses a static permittivity of 10.3 to 11.6 by axis.", "Only its likeliest places were calculated, so a lower one may have been missed. Only the nearest neighbours are listed, so longer bonds may be left out. HSE06 often makes so wide a gap too narrow, by a few tenths of an eV or, in the widest, by over 2 eV, so levels may lie further from one edge or both than is given, and one just inside the true gap may be missed. The edges' error also passes into the formation energies of charged states, and of those with a shallow or localised carrier.", "The remaining notes are on the crystal's structure and ground state.", "The gap of an oxide of Zn, Cd, In or tetravalent Sn in r²SCAN is often half the real one."], "caution": "Some of these results are doubtful; see the notes after them.", "values": {"host_band_gap_eV": 3.5, "stable_charges": [2, 1, 0], "further_charges_may_be_stable": true, "transition_levels": [{"charges": "+2/+1", "above_valence_band_eV": 3.35, "below_conduction_band_eV": 0.15, "kind": "shallow donor"}, {"charges": "+1/0", "above_valence_band_eV": 3.47, "below_conduction_band_eV": 0.04, "kind": "shallow donor"}], "formation_energy_with_fermi_level_at_valence_band_top_eV": {"+2": -4.79, "+1": -1.44, "0": 2.03}, "formation_energy_with_fermi_level_in_mid_gap_eV": -1.29, "growth_for_these_energies": {"favours_the_defect": "most", "chemical_potentials_from_elements_at_0_K_eV": {"Cd": -0.67}, "in_equilibrium_with": ["solid CdO from the Materials Project", "solid Cd₃As₂O₆ (structure by analogy)"]}, "opposite_growth": {"chemical_potentials_from_elements_at_0_K_eV": {"Cd": -1.78}, "in_equilibrium_with": ["O₂ gas at 1000 K and 1 bar", "solid Cd₂As₂O₇ (structure by analogy)"], "adds_to_formation_energy_eV": 1.12}}, "structure": {"cell": {"a": 9.283, "b": 12.048, "c": 6.634, "beta": 98.36}, "sites": [["Cd", "4e", 0.0513, 0.1165, 0.1557], ["Cd", "4e", 0.2817, 0.0809, 0.666], ["Cd", "4e", 0.356, 0.692, 0.6305], ["As", "4e", 0.082, 0.6366, 0.8922], ["As", "4e", 0.3931, 0.0877, 0.187], ["O", "4e", 0.0764, 0.2043, 0.5972], ["O", "4e", 0.0787, 0.5669, 0.6697], ["O", "4e", 0.1204, 0.5624, 0.1089], ["O", "4e", 0.2115, 0.7345, 0.8759], ["O", "4e", 0.2644, 0.0761, 0.9812], ["O", "4e", 0.2921, 0.1341, 0.3617], ["O", "4e", 0.47, 0.5383, 0.7518], ["O", "4e", 0.477, 0.6813, 0.3457]], "relaxed_in": "r²SCAN", "starting_structure": "a measured one from the Crystallography Open Database"}, "ground_state": {"method": "r²SCAN", "program": "our DFT code", "energy_above_hull_meV_per_atom": 0, "magnetic_order": "none"}, "notes_on_the_results": {"notes": ["Aligned by the mean electrostatic potential, HSE06's valence-band top lies 0.76 eV below r²SCAN's, and its conduction-band bottom 0.39 eV above r²SCAN's, whose gap is 2.36 eV with the supercell's settings. Unless it is said below, a deep level stays put while those edges move, so its depth changes by that edge's shift.", "The formation energies and levels are from single points in our DFT code with r²SCAN, at the same k-point, on the structures that VASP relaxed: the perfect cell's and the defect's at a charge of +2. The elements' energies are our DFT code's too, as the chemical potentials are. The structures, the spins, the orbitals that decide which states count and the band masses are VASP's. So are r²SCAN's own gap and band edges above.", "The level (+2/+1) is shallow: no deeper state of its electron was found by a search that began in PBEsol, and a hydrogen-like model with a calculated band mass of 0.32 free-electron masses binds it by roughly 0.15 eV. The level (+1/0) is shallow: no deeper state of its electron was found by a search that began in PBEsol, and a hydrogen-like model with a calculated band mass of 0.32 free-electron masses binds it by roughly 0.037 eV.", "At a charge of +2, it has 6 O at 2.20 to 2.51 Å, and one Cd atom has moved 1.3 Å away from it.", "From its element at 0 K, whatever else that would form, it costs 0.66 eV less.", "No run was made at a negative charge, since the search stops where PBEsol shows no level of the defect's own for more electrons, so such a state isn't ruled out.", "O₂ is taken as no richer than at 1000 K and 1 bar, and all else is at 0 K. With the Fermi level less than 2.40 eV above the valence-band top its energy is below zero, so it would form until it had pushed the Fermi level back."]}, "run_times": {"this_property": ["Our DFT code, r²SCAN single point (52 atoms, 12 k-points): 28 s on 4 vCPUs (AMD EPYC).", "Our DFT code, HSE06 single point with band energies (52 atoms, 12 k-points, bands at 1 k-point): 5.1 min on 32 vCPUs (AMD EPYC).", "Our DFT code, r²SCAN single point with band energies (52 atoms, 45 k-points, bands at 4 k-points): 31 s on 16 vCPUs (AMD EPYC).", "Our DFT code, r²SCAN DFPT Γ-point phonons, permittivity and Born charges with their ground state (52 atoms, 24 k-points, further k-points of its own for the field's response): 10 min on 16 vCPUs (AMD EPYC).", "pydefect, finite-size charge corrections, 5 runs: 3 s each on 4 vCPUs (AMD EPYC), summing to 15 s.", "Our DFT code, r²SCAN single point, 2 runs (1 k-point): 31 s (104 atoms) and 83 s (105 atoms, charged cell) on 4 vCPUs (Intel Xeon).", "Its runs, timed or not, include those on the perfect crystal, and any on an element, but not those behind its hull of competing phases."]}}